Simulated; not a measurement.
{"formula": "CsLaIn2Br6", "space_group": "R3", "property": "spin–orbit splittings at the band edges", "method": {"name": "r²SCAN with spin–orbit coupling", "program": "dft", "known_error": "In our tests on 11 semiconductors with no atom heavier than tellurium, r²SCAN's split-off energies were typically 5% under the measured ones (in Carrier and Wei, arXiv:cond-mat/0403409), while its gaps are usually too narrow, and its spin splittings have had only one test against measurement (Sakano et al., arXiv:1205.3005)."}, "notes": ["The bands, and so the gap, were made self-consistent with spin–orbit coupling, with no atom moved.", "Coordinates of k are in the reciprocal axes of the conventional cell.", "The remaining notes are on the crystal's structure and ground state.", "The gap of a halide in r²SCAN+rVV10 is typically 25 to 35% too narrow, by our tests."], "caution": "The crystal's structure or ground state is in some doubt; see the notes after the results.", "structure": {"cell": {"a": 8.462, "c": 18.9}, "sites": [["Cs", "3a", 0, 0, 0], ["La", "3a", 0, 0, 0.4569], ["In", "3a", 0, 0, 0.2345], ["In", "3a", 0, 0, 0.7584], ["Br", "9b", 0.0603, 0.3316, 0.5297], ["Br", "9b", 0.0441, 0.7657, 0.3506]], "relaxed_in": "r²SCAN+rVV10", "starting_structure": "a calculated one from the Alexandria database"}, "values": {"r²SCAN_gap_without_the_coupling_eV": 3.11, "r²SCAN_gap_with_the_coupling_eV": 3.02, "valence_top_at": "near k = (0, 0, 0.25)", "conduction_bottom_at": "near k = (0.42, −0.17, 1.33)", "valence_spin_splitting_meV": 18, "valence_spin_splitting_coefficient_α_eV_Å": 0.12, "conduction_spin_splitting_meV": 27}, "ground_state": {"method": "r²SCAN+rVV10", "program": "dft", "energy_above_hull_meV_per_atom": 86, "magnetic_order": "none"}, "notes_on_the_results": {"notes": ["Without the coupling, neither edge is a threefold level that lies clear of the other bands, so no split-off energy is given.", "Spins at the valence edge: the band's two branches lie 18 meV apart. The edge lies 0.083 Å⁻¹ from Γ, where time reversal makes them meet, and 2.5 meV higher than the band there. Near Γ they part by 2αk, with a linear coefficient α of 0.12 eV Å in every direction. The spins mix Rashba's pattern with a radial one. Their component along any one axis makes up at most 35% of their squared length, with each direction of k weighted by its splitting squared. Rashba's pattern makes up 54% of the spins' squared length, with the same weights.", "Spins at the conduction edge: the band's two branches lie 27 meV apart. The edge is a valley away from the k-points at which time reversal makes them meet, so it has no linear coefficient. Of such points the band comes nearest to the edge at the zone-boundary point k = (0, 0.5, 1), 13 meV higher, near which its branches part by 2αk, with α of 0.08 eV Å roughly along [1 2 −1], 0.07 roughly along [1 0 0], and next to nothing at right angles to both.", "The remaining notes are on the crystal's structure and ground state.", "The crystal's relaxation moved far from the starting structure."]}, "run_times": {"this_property": ["r²SCAN single point, 2 runs (10 atoms): 8 s (3×3×3 k-mesh) and 19 s (98 k-points) on 4 vCPUs (Intel Xeon).", "r²SCAN single point with band energies, 2 runs (10 atoms, 3×3×3 k-mesh): 23 s (bands at 25 k-points) and 29 s (bands at 47 k-points) on 4 vCPUs (Intel Xeon).", "r²SCAN+SOC single point with band energies (10 atoms, 3×3×3 k-mesh, with a search for the band edges over many further k-points): 21 s on 16 vCPUs (Intel Xeon).", "Together these used 11 vCPU-minutes."]}}